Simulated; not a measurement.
{"material": "amorphous B₈₀Si₁₁N₉ at 1.850 g/cm³", "nominal_atomic_percent": {"B": 80.0, "N": 9.0, "Si": 11.0}, "how_its_cells_were_made": "Learned potentials (NEPs) cooled 6 melts of about 100 atoms (starting temperature 2500 to 3100 K) at 5.5 to 6.7 K/ps, at the stated density. Of several coolings of each, the amorphous one of lowest energy was annealed by the learned potential PET-MAD. The amorphous ones were 5 from NEP89 and 1 from the NEP fitted to PBEsol. VASP, in r²SCAN+rVV10 without spin, then relaxed each glass's atoms at 0 K. Springs hindered gas molecules from forming while it was hot. The density is an input. So fast a quench leaves far more dangling bonds than a real film has, and the composition may really crystallise or unmix.", "cell": "Number 1 of 5. One cell's values scatter about the glass's.", "atoms_in_the_cell": {"B": 79, "N": 9, "Si": 11}, "structure": {"method": "A learned potential's quench, last relaxed in r²SCAN+rVV10 by our DFT code.", "cubic_cell_side_angstrom": 10.498, "positions_angstrom": {"B": [[9.21, 4.34, 9.93], [3.89, 1.97, 6.4], [6.14, 0.09, 6.87], [10.39, 0.05, 6.98], [9.24, 7.46, 7.58], [5.4, 2.86, 7.02], [1.04, 5.24, 9.29], [7.97, 9.49, 2.42], [1.28, 1.44, 4.74], [8.59, 6.31, 10.33], [9.77, 2.89, 6.27], [1.87, 8.84, 3.67], [0.96, 3.11, 5.44], [3.54, 9.4, 9.53], [2.95, 4.94, 7.03], [5.07, 7.01, 6.71], [2.14, 1.98, 6.21], [5.27, 7.75, 1.51], [2.31, 9.21, 5.53], [3.16, 7.62, 10.33], [6.44, 5.09, 4.34], [4.15, 9.53, 5.42], [7.06, 3.19, 7.6], [8.25, 3.73, 6.33], [7.52, 3.86, 4.76], [5.97, 5.64, 6.63], [4.96, 8.04, 4.83], [4.96, 5.08, 5.08], [8.21, 2.95, 1.04], [1.5, 0.23, 6.03], [8.39, 3.42, 3.39], [5.77, 9.01, 7.89], [4.46, 8.69, 0.27], [6.33, 0.82, 5.29], [4.97, 8.59, 6.49], [4.53, 4.4, 6.59], [2.7, 7.7, 2.91], [4.72, 0.56, 5.78], [3.38, 6.8, 7.3], [6.04, 0.2, 8.53], [6.57, 8.06, 9.33], [4.6, 6.66, 0.13], [2.48, 6.24, 5.93], [7.61, 5.32, 5.75], [10.03, 9.11, 7.8], [5.14, 2.08, 5.09], [0.02, 6.11, 8.17], [8.92, 1.25, 2.61], [9.27, 1.15, 6.17], [3.25, 6.37, 9.12], [4.83, 1.17, 7.6], [3.55, 7.52, 1.45], [8.66, 5.93, 8.41], [1.6, 4.71, 5.9], [10.05, 5.66, 9.86], [9.72, 9.76, 4.03], [6.31, 8.81, 0.49], [7.68, 0.83, 5.94], [5.44, 9.35, 9.47], [10.45, 0.35, 5.2], [8.05, 7.4, 8.98], [10.09, 2.07, 4.74], [7.59, 0.51, 0.6], [8.77, 8.35, 4.29], [7.45, 4.95, 7.46], [0.79, 2.95, 7.19], [3.43, 8.56, 4.28], [0.53, 7.73, 7.77], [1.86, 7.82, 6.46], [5.73, 3.53, 4.76], [6.36, 7.03, 0.23], [7.47, 0.51, 9.44], [5.76, 4.38, 7.91], [1.32, 10.28, 4.29], [2.62, 4.76, 8.93], [1.33, 4.5, 7.75], [6.85, 2.56, 5.9], [7.42, 5.3, 1.96], [9.96, 1.76, 7.67]], "N": [[7.74, 8.38, 3.3], [8.17, 1.56, 1.41], [7.2, 9.76, 1.24], [9.08, 10.35, 2.89], [9.31, 2.3, 3.5], [8.07, 3.97, 2.06], [6.68, 5.81, 3.09], [8.5, 3.24, 10.15], [7.47, 6.12, 0.7]], "Si": [[3.41, 0.95, 9.15], [8.77, 6.94, 5.64], [3.07, 3.16, 10.34], [6.22, 7.51, 3.26], [8.56, 9.35, 9.09], [0.43, 6.34, 6.03], [8.29, 2.11, 8.75], [4.66, 4.74, 9.65], [3.59, 6.4, 4.32], [1.39, 1.12, 7.94], [2.33, 8.13, 8.5]]}}, "density": {"method": "It's an input.", "g_per_cm3": 1.85}, "pressure": {"method": "The static pressure at that density, in r²SCAN+rVV10 by our DFT code.", "known_error": "It was within 1.5 GPa of VASP's in 19 films. It depends on the quench, and isn't a prediction of a deposited film's stress.", "gpa": -2.2}, "thermal_conductivity": {"method": "Calculated by the harmonic theory of Allen and Feldman, in r²SCAN+rVV10 without spin, by our plane-wave PAW DFT code. That relaxed the cell's atoms again at its volume, to 0.003 eV/Å, and found its force constants by perturbation theory, at 500 eV and the k-point (¼, ¼, ¼). They were interpolated to 4×4×4 wavevectors. The long-ranged forces of the Born charges are left out in this cell, and the levels there are smeared by 0.05 eV. A mode's diffusivity sums its couplings to the others by the heat flux, and we gave that sum's delta function a Gaussian's standard deviation of 1.9 meV, which is four spacings of the lower half of the modes. The modes have Bose–Einstein statistics, and the structure is frozen at every temperature. Anharmonicity, the long free paths of sound waves, any electrons' heat and a film's interfaces are left out.", "known_error": "It failed its check, and can read far too low. For 17 films of silicon nitride, silicon and carbon at room temperature, it gave a median 0.7 of the measured value, and 0.4 to 1.0 for eight in ten. It told them apart no better than one constant does. Hydrogenated silicon came out at a third of the measured value, and a bulk diamond-like carbon at under a tenth. Three carbon films read 0.8 to 1.5 at room temperature, and 0.4 to 0.9 at 100 K.", "cautions": ["Some of these results are doubtful; see the notes after them."], "at_300_k_w_per_m_k": 0.918, "along_x_y_and_z_at_300_k_w_per_m_k": [0.899, 1.06, 0.791], "by_temperature_w_per_m_k": {"100 K": 0.342, "150 K": 0.541, "200 K": 0.702, "250 K": 0.825, "300 K": 0.918, "400 K": 1.04, "500 K": 1.11, "600 K": 1.16}, "notes_on_the_results": {"cautions": ["In this cell, halving or doubling the Gaussian changes the value at 100 K by 15%.", "Its response to a field was very uneven, or off by over 10% by the program's estimate, so it was run again without the field."]}}, "notes_on_the_results": {"remarks": ["At this density 1 of the 6 melts ended with a large hole, or with no network that runs through the cell in all three directions, and is left out.", "The cells that count have small voids, as 4% of their volume lies over 2.5 Å from any atom."]}, "run_times": ["r²SCAN+rVV10 relaxation, perturbation theory with a field and Allen–Feldman sums in our DFT code (99 atoms): 551 s on 16 vCPUs (AMD EPYC).", "r²SCAN+rVV10 relaxation, perturbation theory and Allen–Feldman sums in our DFT code (99 atoms): 370 s on 16 vCPUs (AMD EPYC)."]}